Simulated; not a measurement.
{"formula": "Ba3CdU2S9", "space_group": "P-3m1", "property": "magnetic ground state among collinear orders", "method": {"name": "r²SCAN+rVV10", "program": "dft", "known_error": "On compounds of Ce, Yb and the actinides in our tests, it told rightly whether a magnet has a net moment or is an antiferromagnet in 29 of 41, and gave moments to 30 of 43 that have no magnetic order. Its competing phases and elements may have used any of our builds. Put on one zero, their energies agreed within 0.13 meV per atom in nine of ten, but about one magnetic run in fifty ended in another state."}, "notes": ["The moments are spins alone, and a site's is that within a sphere whose radius is about 0.4 of its atom's shortest bond.", "A label such as S2 counts that element's sites, in the structure's order.", "The values with spin–orbit coupling rest on a further run, with no atom moved and the spins started along c. All the others leave it out. A small change in an actinide's spin doesn't show that the coupling matters little.", "A partly filled 5f shell has several states in r²SCAN, and a calculation can end in one that is up to 0.1 eV per atom above the lowest, with another gap and another ranking of the magnetic orders.", "The moments on uranium are the spins alone, without the orbital moment, which opposes the spin and is usually as large or larger. The real moments on uranium, and their order, may be quite different, or they may vanish.", "The fillings of the 5f orbitals in these states weren't compared, so some of the difference between them may not be a coupling of the spins.", "r²SCAN puts the filled 5f levels of uranium too high and the empty ones too low, so the real gap may be much wider than r²SCAN's.", "With spin–orbit coupling a gap in r²SCAN+rVV10 is usually too narrow, so it needn't be nearer the real one than the gap without."], "caution": "Some of these results are doubtful; see the notes after them.", "values": {"magnetic_order": "antiferromagnetic", "kind_of_order_is_decided_in_this_method": true, "net_moment_μB_per_formula_unit": 0.0, "site_moments_μB": {"U": [1.15, -1.15], "S2": [0.04, -0.04]}, "with_spin_orbit": {"sizes_of_spin_moments_μB": {"U": 1.05}}, "without_it_on_the_same_k_points": {"sizes_of_spin_moments_μB": {"U": 1.15}}, "list_of_orders": [{"order": "the ground state's order (spins opposed in all of the U–U pairs at 5.22 Å and all at 7.18 Å)", "energy_meV_per_magnetic_atom": -19.3}, {"order": "spins opposed in all of the U–U pairs at 5.22 Å and none at 7.18 Å", "energy_meV_per_magnetic_atom": -17.2}, {"order": "spins opposed in 2/3 of the U–U pairs at 5.22 Å and 1/3 at 7.18 Å", "energy_meV_per_magnetic_atom": -15.7}, {"order": "spins opposed in 2/3 of the U–U pairs at 5.22 Å and 2/3 at 7.18 Å", "energy_meV_per_magnetic_atom": -15.3}, {"order": "parallel spins", "energy_meV_per_magnetic_atom": 0}]}, "structure": {"cell": {"a": 7.249, "c": 8.949}, "sites": [["Ba", "1a", 0, 0, 0], ["Ba", "2d", "1/3", "2/3", 0.3487], ["Cd", "1b", 0, 0, 0.5], ["U", "2d", "1/3", "2/3", 0.8259], ["S", "3e", 0.5, 0, 0], ["S", "6i", 0.1669, 0.8331, 0.6693]], "relaxed_in": "r²SCAN+rVV10", "starting_structure": "a calculated one from the Alexandria database"}, "ground_state": {"method": "r²SCAN+rVV10", "program": "dft", "energy_above_hull_meV_per_atom": 29}, "notes_on_the_results": {"notes": ["By their coarse meshes of k-points, the list's energies can be several meV off.", "Spins are opposed in all of the U–U pairs at 5.22 Å and in all at 7.18 Å. The spins form alternating (001) layers, 3.1 to 5.8 Å apart. The pairs that S bridges at over 140° are U–S–U at 5.22 Å (180°), all opposed.", "This is the lowest state found from nine collinear starts. The list's distances and energies, per U, are from rougher runs with fewer k-points, on the structure relaxed from parallel spins. With the full k-points, and relaxed only where that promised a gain, this state lies 20 meV per U below parallel spins. Relaxing this order promised next to no gain, so its structure is the one to which the parallel start relaxed. The list leaves out further states, from −10.9 up."]}}